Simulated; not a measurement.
{"formula": "Pd2AgAu3", "space_group": "Fddd", "property": "orbital make-up of the electronic states", "method": {"name": "r²SCAN, with Löwdin's projections of the states", "program": "our DFT code", "known_error": "In our tests on 61 crystals, our DFT code and VASP agreed within 0.05 eV on a centre and 1 point on a share nine times in ten, but another choice of orbitals often changes a share by 10 to 60% of itself, and typically moves a centre by 0.1 eV, or by 0.3 for an early metal's d and 0.7 for a metal's p."}, "notes": ["Our DFT code projects the states on free atoms' orbitals, made orthogonal by Löwdin's method, and our own script averages over energy, so counts and shares are approximate.", "A shell's centre is the mean energy of the middle 80% of its filled states, over all its element's atoms, and its marks are the means around their 10% and 90% points. Its count includes its share of the bonds, so a formally empty shell has one too.", "Energies are from the Fermi level, and states are counted down to −12 eV. A shell may have gaps between its marks, so its centre is a mean and needn't be a level. Weight in a distant band can pull a mark far out, and the centre too.", "Densities of states are of both spins, and are converged to about 5%, except beside narrow peaks and in dips. Those at the Fermi level are averaged over about 0.1 eV, so beside a steep edge they take in its tail.", "These states are calculated without spin–orbit coupling, which would split Au 5d."], "caution": "Some of these results are doubtful; see the notes after them.", "structure": {"origin_choice": 2, "cell": {"a": 5.705, "b": 8.117, "c": 17.122}, "sites": [["Pd", "16g", 0.125, 0.125, 0.4596], ["Ag", "8a", 0.125, 0.125, 0.125], ["Au", "8b", 0.125, 0.125, 0.625], ["Au", "16g", 0.125, 0.125, 0.2925]], "relaxed_in": "r²SCAN", "starting_structure": "a calculated one from the Alexandria database"}, "values": {"filled_shells": {"Pd 4d": {"electrons_per_atom": 9.5, "centre_eV": -2.12, "lower_mark_eV": -4.8, "upper_mark_eV": -0.8}, "Ag 4d": {"electrons_per_atom": 9.9, "centre_eV": -4.42, "lower_mark_eV": -6.0, "upper_mark_eV": -2.4}, "Au 5d": {"electrons_per_atom": 9.8, "centre_eV": -4.12, "lower_mark_eV": -5.9, "upper_mark_eV": -1.8}}, "states_at_the_fermi_level_per_eV_per_atom": 0.3, "mean_states_per_eV_per_atom_in_ranges_from_the_fermi_level": {"−1.5 to 0 eV": 1.14, "−0.3 to 0 eV": 0.32, "0 to 0.3 eV": 0.29, "0 to 1.5 eV": 0.27}, "shares_at_the_fermi_level_percent": {"Pd 4d": 40, "Au 5d": 14, "Ag 4d": 2, "the rest": 44}, "states_at_the_fermi_level_per_eV_per_atom_of_its_element": {"Pd 4d": 0.36, "Ag 4d": 0.044, "Au 5d": 0.083}}, "ground_state": {"method": "r²SCAN", "program": "our DFT code", "energy_above_hull_meV_per_atom": 0, "magnetic_order": "none"}, "notes_on_the_results": {"notes": ["Within 1.5 eV of the Fermi level the density of states, per eV and atom and averaged over about 0.1 eV, is highest (1.97) at −1.00 eV. Within 1.5 eV of the Fermi level it is lowest (0.26) at +1.30 eV.", "The rest of the states lies in shells that aren't named, such as most elements' outer s, or in no orbital, as between the atoms. At the Fermi level it is so large that the named shells are a poor description. Most metals' empty p shells aren't projected on, so their neighbours' counts and shares take in part of that weight."]}, "run_times": {"this_property": ["Our DFT code, r²SCAN single point with density of states (12 atoms, 8×8×8 k-mesh, 15×15×15 k-mesh for the density of states): 57 s on 16 vCPUs (AMD EPYC)."]}}